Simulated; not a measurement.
{"material": "amorphous Al₀.₈Sm₀.₂O₁.₅ on GaN", "family": "amorphous insulators on GaN and silicon carbide", "design": {"channel": "GaN", "host": "Al", "guest": "Sm", "share": 0.2, "nitrogen": 0}, "what": "one periodic stack of amorphous Al₀.₈Sm₀.₂O₁.₅ and GaN(0001), with two interfaces", "formula": "Al40Ga120Sm10H18N120O84", "method": "Quenched from the melt with the learned potential PET-MAD, and partly relaxed in r²SCAN (our DFT code) with the channel's inner planes held. The barriers use this stack's line-up, HSE06 edges for the channel, and dielectric-dependent PBE0 edges for the vibrating glass. The channel is two mirrored halves, whose backs are capped with hydrogen and face each other across a gap.", "check_against_measurements": {"summary": "Barriers for holes were compared with 18 photoemission values from three groups, mostly of simple oxides on GaN. A change of insulator within one group's values was 0.63 eV off, against 1.03 eV for predicting no change, but among the metal oxides alone it was hardly better than predicting no change. Barriers for electrons failed the same check (1.6 eV off, no better than no change), and oxynitrides, the interface's own dipole and the other properties are unchecked.", "properties": {"barrier for holes": {"bar": "missed, with an error in a change of 0.63 eV, where 0.5 was allowed and predicting no change gives 1.03", "least_change_taken_as_resolved": "0.65 eV"}}, "failed": {"barrier for electrons": "an error in a change of 1.63 eV, against a bar of 0.50 and 1.60 for predicting no change"}}, "known_limit": "Against 12 measured cases on GaN and SiC, ten of this method's conduction edges were within about 0.8 eV, as often high as low. MgO's was about 3 eV too low, and that of an oxide of Al and Ti 1.5 eV too high. So a change in the barrier for electrons between insulators was no better than predicting none. Where our DFT code holds a lanthanide's 4f shell in the core, it uses pslibrary's PAW files with an added f projector. That projector was set by agreement with VASP, so a repeat in VASP isn't wholly independent.", "caveats": ["The learned potential treated Sm as Y. DFT has Sm with its 4f shell in the core, so the edges leave out any 4f levels.", "By our own rule, a cell is partly crystallised if its cations' strongest Bragg peak is over half a perfect crystal's. Glassy ones have 0.15 to 0.4 of it, and some lie between.", "The hybrid's gaps of these glasses can miss those of real films by about 2 eV either way. Silica's is 9.9 eV against a measured 8.9 (Afanas'ev and Stesmans, 2000), and MgO's barriers on GaN are 2.3 eV for holes and 0.1 for electrons, against a measured 1.2 and 2.8 (Supardan and colleagues, 2019)."], "against_photoemission": "This very pair wasn't compared. In the check's Al₂O₃ on GaN, the insulator's conduction edge over the channel's valence edge is 0.13 eV above the median of 3 series of measurements (whose values span 0.8 eV), and the barrier for holes is within 0.1 eV of the median of 2 series of measurements (whose values span 0.8 eV). This design may miss by another amount.", "quench_ps": 13.8, "partly_crystallised": false, "strongest_bragg_peak_of_the_cations": 0.176, "barriers_ev": {"electrons": 2.054, "holes": 1.558}, "r2scan_gap_at_one_k_point_ev": 2.386, "largest_force_left_ev_angstrom": 0.034, "structure_from_learned_potential": {"lattice_angstrom": [[9.567, 5.524, 0.0], [-9.567, 5.524, 0.0], [0.0, 0.0, 46.096]], "sites_fractional": [["Ga", 0.0025, 0.5033, 0.6069], ["Ga", 0.1738, 0.8362, 0.6056], ["Ga", 0.0118, 0.0107, 0.6077], ["Ga", 0.171, 0.3406, 0.6083], ["Ga", 0.3388, 0.669, 0.607], ["Ga", 0.3452, 0.1731, 0.6123], ["Ga", 0.5024, 0.5012, 0.608], ["Ga", 0.6697, 0.8344, 0.6074], ["Ga", 0.5055, 0.0067, 0.6094], ["Ga", 0.6765, 0.338, 0.6106], ["Ga", 0.8396, 0.6775, 0.6092], ["Ga", 0.8374, 0.167, 0.6079], ["N", 0.1716, 0.6685, 0.5936], ["N", 0.3392, 0.006, 0.5955], ["N", 0.1798, 0.1769, 0.5953], ["N", 0.3384, 0.5035, 0.5938], ["N", 0.5039, 0.8377, 0.5947], ["N", 0.5092, 0.3376, 0.5956], ["N", 0.6695, 0.6679, 0.5952], ["N", 0.8394, 0.9997, 0.5942], ["N", 0.6726, 0.1713, 0.5946], ["N", 0.8382, 0.5099, 0.5952], ["N", 0.0072, 0.8398, 0.5944], ["N", 0.0016, 0.3356, 0.5945], ["Ga", 0.1672, 0.6665, 0.5515], ["Ga", 0.335, 0.0022, 0.5527], ["Ga", 0.1696, 0.1684, 0.5528], ["Ga", 0.3339, 0.5001, 0.5519], ["Ga", 0.5005, 0.8343, 0.5523], ["Ga", 0.5011, 0.3332, 0.5532], ["Ga", 0.667, 0.6664, 0.5523], ["Ga", 0.8343, 1.0, 0.5521], ["Ga", 0.6674, 0.1677, 0.5526], ["Ga", 0.833, 0.501, 0.5527], ["Ga", 0.0003, 0.8339, 0.552], ["Ga", 0.0001, 0.3331, 0.5521], ["N", 0.0, 0.5, 0.5384], ["N", 0.1667, 0.8333, 0.5384], ["N", 0.0, 0.0, 0.5384], ["N", 0.1667, 0.3333, 0.5384], ["N", 0.3333, 0.6667, 0.5384], ["N", 0.3333, 0.1667, 0.5384], ["N", 0.5, 0.5, 0.5384], ["N", 0.6667, 0.8333, 0.5384], ["N", 0.5, 0.0, 0.5384], ["N", 0.6667, 0.3333, 0.5384], ["N", 0.8333, 0.6667, 0.5384], ["N", 0.8333, 0.1667, 0.5384], ["Ga", 0.0, 0.5, 0.496], ["Ga", 0.1667, 0.8333, 0.496], ["Ga", 0.0, 0.0, 0.496], ["Ga", 0.1667, 0.3333, 0.496], ["Ga", 0.3333, 0.6667, 0.496], ["Ga", 0.3333, 0.1667, 0.496], ["Ga", 0.5, 0.5, 0.496], ["Ga", 0.6667, 0.8333, 0.496], ["Ga", 0.5, 0.0, 0.496], ["Ga", 0.6667, 0.3333, 0.496], ["Ga", 0.8333, 0.6667, 0.496], ["Ga", 0.8333, 0.1667, 0.496], ["N", 0.1667, 0.6667, 0.4821], ["N", 0.3333, 1.0, 0.4821], ["N", 0.1667, 0.1667, 0.4821], ["N", 0.3333, 0.5, 0.4821], ["N", 0.5, 0.8333, 0.4821], ["N", 0.5, 0.3333, 0.4821], ["N", 0.6667, 0.6667, 0.4821], ["N", 0.8333, 1.0, 0.4821], ["N", 0.6667, 0.1667, 0.4821], ["N", 0.8333, 0.5, 0.4821], ["N", 0.0, 0.8333, 0.4821], ["N", 1.0, 0.3333, 0.4821], ["Ga", 0.1667, 0.6667, 0.4396], ["Ga", 0.3333, 1.0, 0.4396], ["Ga", 0.1667, 0.1667, 0.4396], ["Ga", 0.3333, 0.5, 0.4396], ["Ga", 0.5, 0.8333, 0.4396], ["Ga", 0.5, 0.3333, 0.4396], ["Ga", 0.6667, 0.6667, 0.4396], ["Ga", 0.8333, 1.0, 0.4396], ["Ga", 0.6667, 0.1667, 0.4396], ["Ga", 0.8333, 0.5, 0.4396], ["Ga", 0.0, 0.8333, 0.4396], ["Ga", 1.0, 0.3333, 0.4396], ["N", 0.0, 0.5, 0.4258], ["N", 0.1667, 0.8333, 0.4258], ["N", 0.0, 0.0, 0.4258], ["N", 0.1667, 0.3333, 0.4258], ["N", 0.3333, 0.6667, 0.4258], ["N", 0.3333, 0.1667, 0.4258], ["N", 0.5, 0.5, 0.4258], ["N", 0.6667, 0.8333, 0.4258], ["N", 0.5, 0.0, 0.4258], ["N", 0.6667, 0.3333, 0.4258], ["N", 0.8333, 0.6667, 0.4258], ["N", 0.8333, 0.1667, 0.4258], ["Ga", 0.0, 0.5, 0.3833], ["Ga", 0.1667, 0.8333, 0.3833], ["Ga", 0.0, 0.0, 0.3833], ["Ga", 0.1667, 0.3333, 0.3833], ["Ga", 0.3333, 0.6667, 0.3833], ["Ga", 0.3333, 0.1667, 0.3833], ["Ga", 0.5, 0.5, 0.3833], ["Ga", 0.6667, 0.8333, 0.3833], ["Ga", 0.5, 0.0, 0.3833], ["Ga", 0.6667, 0.3333, 0.3833], ["Ga", 0.8333, 0.6667, 0.3833], ["Ga", 0.8333, 0.1667, 0.3833], ["N", 0.1667, 0.6667, 0.3694], ["N", 0.3333, 1.0, 0.3694], ["N", 0.1667, 0.1667, 0.3694], ["N", 0.3333, 0.5, 0.3694], ["N", 0.5, 0.8333, 0.3694], ["N", 0.5, 0.3333, 0.3694], ["N", 0.6667, 0.6667, 0.3694], ["N", 0.8333, 1.0, 0.3694], ["N", 0.6667, 0.1667, 0.3694], ["N", 0.8333, 0.5, 0.3694], ["N", 0.0, 0.8333, 0.3694], ["N", 1.0, 0.3333, 0.3694], ["H", 0.3333, 1.0, 0.3473], ["H", 0.1667, 0.1667, 0.3473], ["H", 0.3333, 0.5, 0.3473], ["H", 0.5, 0.8333, 0.3473], ["H", 0.6667, 0.6667, 0.3473], ["H", 0.6667, 0.1667, 0.3473], ["H", 0.8333, 0.5, 0.3473], ["H", 0.0, 0.8333, 0.3473], ["H", 1.0, 0.3333, 0.3473], ["Ga", 0.001, 0.4994, 0.0012], ["Ga", 0.1708, 0.8346, 0.9983], ["Ga", 0.9974, 0.9965, 0.0007], ["Ga", 0.1664, 0.3338, 0.0015], ["Ga", 0.333, 0.667, 0.0011], ["Ga", 0.3349, 0.1691, 0.9984], ["Ga", 0.4979, 0.4986, 0.9998], ["Ga", 0.6624, 0.8275, 0.9988], ["Ga", 0.4995, 0.9995, 0.0006], ["Ga", 0.6683, 0.3343, 0.9996], ["Ga", 0.8352, 0.6638, 0.0026], ["Ga", 0.8337, 0.1648, 0.0003], ["N", 0.166, 0.667, 0.0137], ["N", 0.3331, 0.0026, 0.0138], ["N", 0.1649, 0.1646, 0.0134], ["N", 0.3321, 0.5003, 0.0148], ["N", 0.5022, 0.8333, 0.0142], ["N", 0.5016, 0.334, 0.0135], ["N", 0.6666, 0.6646, 0.0137], ["N", 0.8287, 0.9947, 0.0134], ["N", 0.6678, 0.1673, 0.0134], ["N", 0.8343, 0.4979, 0.0146], ["N", 0.0033, 0.8318, 0.014], ["N", 0.9997, 0.3328, 0.0147], ["Ga", 0.1667, 0.6673, 0.0562], ["Ga", 0.333, 0.0005, 0.0559], ["Ga", 0.167, 0.1663, 0.0561], ["Ga", 0.3333, 0.5003, 0.0567], ["Ga", 0.501, 0.8336, 0.0564], ["Ga", 0.5, 0.3332, 0.0559], ["Ga", 0.6662, 0.6666, 0.0563], ["Ga", 0.8323, 0.9989, 0.0561], ["Ga", 0.6668, 0.1669, 0.0561], ["Ga", 0.8333, 0.4992, 0.0568], ["Ga", 0.0015, 0.8335, 0.0564], ["Ga", 0.0001, 0.3333, 0.0567], ["N", 0.0, 0.5, 0.0702], ["N", 0.1667, 0.8333, 0.0702], ["N", 0.0, 0.0, 0.0702], ["N", 0.1667, 0.3333, 0.0702], ["N", 0.3333, 0.6667, 0.0702], ["N", 0.3333, 0.1667, 0.0702], ["N", 0.5, 0.5, 0.0702], ["N", 0.6667, 0.8333, 0.0702], ["N", 0.5, 0.0, 0.0702], ["N", 0.6667, 0.3333, 0.0702], ["N", 0.8333, 0.6667, 0.0702], ["N", 0.8333, 0.1667, 0.0702], ["Ga", 0.0, 0.5, 0.1127], ["Ga", 0.1667, 0.8333, 0.1127], ["Ga", 0.0, 0.0, 0.1127], ["Ga", 0.1667, 0.3333, 0.1127], ["Ga", 0.3333, 0.6667, 0.1127], ["Ga", 0.3333, 0.1667, 0.1127], ["Ga", 0.5, 0.5, 0.1127], ["Ga", 0.6667, 0.8333, 0.1127], ["Ga", 0.5, 0.0, 0.1127], ["Ga", 0.6667, 0.3333, 0.1127], ["Ga", 0.8333, 0.6667, 0.1127], ["Ga", 0.8333, 0.1667, 0.1127], ["N", 0.1667, 0.6667, 0.1266], ["N", 0.3333, 1.0, 0.1266], ["N", 0.1667, 0.1667, 0.1266], ["N", 0.3333, 0.5, 0.1266], ["N", 0.5, 0.8333, 0.1266], ["N", 0.5, 0.3333, 0.1266], ["N", 0.6667, 0.6667, 0.1266], ["N", 0.8333, 1.0, 0.1266], ["N", 0.6667, 0.1667, 0.1266], ["N", 0.8333, 0.5, 0.1266], ["N", 0.0, 0.8333, 0.1266], ["N", 1.0, 0.3333, 0.1266], ["Ga", 0.1667, 0.6667, 0.169], ["Ga", 0.3333, 1.0, 0.169], ["Ga", 0.1667, 0.1667, 0.169], ["Ga", 0.3333, 0.5, 0.169], ["Ga", 0.5, 0.8333, 0.169], ["Ga", 0.5, 0.3333, 0.169], ["Ga", 0.6667, 0.6667, 0.169], ["Ga", 0.8333, 1.0, 0.169], ["Ga", 0.6667, 0.1667, 0.169], ["Ga", 0.8333, 0.5, 0.169], ["Ga", 0.0, 0.8333, 0.169], ["Ga", 1.0, 0.3333, 0.169], ["N", 0.0, 0.5, 0.1829], ["N", 0.1667, 0.8333, 0.1829], ["N", 0.0, 0.0, 0.1829], ["N", 0.1667, 0.3333, 0.1829], ["N", 0.3333, 0.6667, 0.1829], ["N", 0.3333, 0.1667, 0.1829], ["N", 0.5, 0.5, 0.1829], ["N", 0.6667, 0.8333, 0.1829], ["N", 0.5, 0.0, 0.1829], ["N", 0.6667, 0.3333, 0.1829], ["N", 0.8333, 0.6667, 0.1829], ["N", 0.8333, 0.1667, 0.1829], ["Ga", 0.0, 0.5, 0.2254], ["Ga", 0.1667, 0.8333, 0.2254], ["Ga", 0.0, 0.0, 0.2254], ["Ga", 0.1667, 0.3333, 0.2254], ["Ga", 0.3333, 0.6667, 0.2254], ["Ga", 0.3333, 0.1667, 0.2254], ["Ga", 0.5, 0.5, 0.2254], ["Ga", 0.6667, 0.8333, 0.2254], ["Ga", 0.5, 0.0, 0.2254], ["Ga", 0.6667, 0.3333, 0.2254], ["Ga", 0.8333, 0.6667, 0.2254], ["Ga", 0.8333, 0.1667, 0.2254], ["N", 0.1667, 0.6667, 0.2393], ["N", 0.3333, 1.0, 0.2393], ["N", 0.1667, 0.1667, 0.2393], ["N", 0.3333, 0.5, 0.2393], ["N", 0.5, 0.8333, 0.2393], ["N", 0.5, 0.3333, 0.2393], ["N", 0.6667, 0.6667, 0.2393], ["N", 0.8333, 1.0, 0.2393], ["N", 0.6667, 0.1667, 0.2393], ["N", 0.8333, 0.5, 0.2393], ["N", 0.0, 0.8333, 0.2393], ["N", 1.0, 0.3333, 0.2393], ["H", 0.3333, 1.0, 0.2614], ["H", 0.1667, 0.1667, 0.2614], ["H", 0.3333, 0.5, 0.2614], ["H", 0.5, 0.8333, 0.2614], ["H", 0.6667, 0.6667, 0.2614], ["H", 0.6667, 0.1667, 0.2614], ["H", 0.8333, 0.5, 0.2614], ["H", 0.0, 0.8333, 0.2614], ["H", 1.0, 0.3333, 0.2614], ["Al", 0.0236, 0.6939, 0.7116], ["Al", 0.2345, 0.0508, 0.8012], ["Al", 0.915, 0.9612, 0.8263], ["O", 0.3472, 0.4968, 0.9183], ["O", 0.3132, 0.9782, 0.7125], ["O", 0.8983, 0.3142, 0.6921], ["O", 0.6753, 0.8598, 0.7434], ["O", 0.8808, 0.5237, 0.795], ["O", 0.383, 0.4084, 0.7475], ["O", 0.6594, 0.7891, 0.9566], ["O", 0.8997, 0.107, 0.8352], ["O", 0.4765, 0.4921, 0.6484], ["O", 0.3434, 0.2486, 0.8068], ["Al", 0.3087, 0.3426, 0.9415], ["Al", 0.9332, 0.3253, 0.7294], ["Al", 0.3251, 0.2334, 0.8839], ["Al", 0.8218, 0.7949, 0.9475], ["O", 0.3874, 0.3898, 0.8628], ["O", 0.5425, 0.068, 0.7459], ["O", 0.268, 0.0719, 0.8683], ["Al", 0.7714, 0.7888, 0.8807], ["O", 0.6367, 0.0059, 0.6965], ["Al", 0.415, 0.4027, 0.7848], ["Sm", 0.3199, 0.5477, 0.8769], ["Al", 0.4597, 0.6495, 0.9406], ["O", 0.2148, 0.2044, 0.9138], ["O", 0.5266, 0.9792, 0.8579], ["O", 0.5315, 0.0118, 0.6485], ["Al", 0.4221, 0.9287, 0.8283], ["O", 0.4118, 0.8265, 0.7989], ["O", 0.0135, 0.5251, 0.6473], ["O", 0.3368, 0.1952, 0.9586], ["O", 0.8602, 0.5279, 0.9082], ["O", 0.5746, 0.3935, 0.7857], ["Al", 0.7092, 0.5233, 0.7098], ["Al", 0.0418, 0.8695, 0.6597], ["Al", 0.3511, 0.6472, 0.7892], ["O", 0.1683, 0.3585, 0.648], ["O", 0.6329, 0.6176, 0.8835], ["O", 0.8628, 0.7457, 0.649], ["O", 0.7057, 0.903, 0.8862], ["Al", 0.3257, 0.4954, 0.6661], ["O", 0.9803, 0.4777, 0.9599], ["O", 0.9691, 0.9551, 0.9613], ["O", 0.0412, 0.4991, 0.7462], ["O", 0.8377, 0.1301, 0.6469], ["Al", 0.7575, 0.7873, 0.6727], ["O", 0.1967, 0.8438, 0.9584], ["O", 0.6597, 0.833, 0.6483], ["O", 0.8442, 0.1436, 0.7398], ["O", 0.1588, 0.8132, 0.6467], ["Al", 0.6753, 0.8653, 0.7819], ["Al", 0.2475, 0.3028, 0.7232], ["O", 0.873, 0.8294, 0.8504], ["O", 0.4896, 0.9966, 0.9614], ["O", 0.6365, 0.3963, 0.8431], ["O", 0.0579, 0.0266, 0.6473], ["O", 0.1614, 0.6026, 0.8045], ["O", 0.1602, 0.3417, 0.9607], ["O", 0.5743, 0.3557, 0.6985], ["O", 0.0883, 0.0567, 0.814], ["O", 0.9601, 0.606, 0.8477], ["Al", 0.1198, 0.7096, 0.827], ["O", 0.8705, 0.552, 0.6957], ["O", 0.074, 0.784, 0.7446], ["O", 0.265, 0.814, 0.8494], ["O", 0.5345, 0.6871, 0.7829], ["O", 0.8279, 0.8669, 0.7935], ["Sm", 0.5412, 0.1772, 0.9305], ["Al", 0.0047, 0.6305, 0.8867], ["Al", 0.7328, 0.4285, 0.7698], ["Sm", 0.5113, 0.6436, 0.7333], ["O", 0.321, 0.668, 0.751], ["O", 0.4616, 0.4996, 0.9611], ["Al", 0.0018, 0.3712, 0.8766], ["Sm", 0.0273, 0.1809, 0.677], ["Sm", 0.1362, 0.2735, 0.8199], ["O", 0.6574, 0.0843, 0.9121], ["O", 0.9686, 0.3106, 0.7962], ["O", 0.8372, 0.6534, 0.9612], ["Al", 0.5658, 0.9322, 0.8906], ["O", 0.1386, 0.3606, 0.8605], ["O", 0.3194, 0.3465, 0.6882], ["O", 0.1007, 0.8082, 0.8952], ["O", 0.3112, 0.4723, 0.7996], ["O", 0.3099, 0.643, 0.6471], ["O", 0.3491, 0.5857, 0.7], ["Al", 0.7573, 0.9922, 0.7187], ["O", 0.9683, 0.2858, 0.9104], ["O", 0.6902, 0.355, 0.9592], ["Al", 0.0178, 0.4785, 0.7842], ["Sm", 0.9298, 0.751, 0.7795], ["O", 0.1251, 0.8398, 0.8043], ["Al", 0.2025, 0.5563, 0.7231], ["Al", 0.8125, 0.438, 0.8336], ["O", 0.6972, 0.2625, 0.8067], ["Al", 0.8663, 0.4231, 0.6701], ["O", 0.4012, 0.1914, 0.651], ["Al", 0.3563, 0.8488, 0.9418], ["Al", 0.2642, 0.92, 0.8787], ["Al", 0.1624, 0.9807, 0.7256], ["Al", 0.8167, 0.1909, 0.819], ["O", 0.12, 0.3584, 0.7205], ["O", 0.2337, 0.0348, 0.7627], ["O", 0.7787, 0.3224, 0.75], ["O", 0.5013, 0.3043, 0.8988], ["O", 0.8684, 0.1787, 0.9613], ["Al", 0.5271, 0.2597, 0.814], ["O", 0.7064, 0.0392, 0.7923], ["O", 0.3549, 0.9671, 0.9127], ["Sm", 0.1398, 0.9752, 0.9289], ["O", 0.1105, 0.5513, 0.8859], ["Sm", 0.3403, 0.9063, 0.7584], ["Sm", 0.8352, 0.0595, 0.9195], ["Al", 0.174, 0.6677, 0.6603], ["Al", 0.0066, 0.3387, 0.9469], ["Al", 0.8408, 0.5048, 0.945], ["O", 0.3526, 0.698, 0.9616], ["O", 0.4077, 0.0665, 0.8113], ["O", 0.1505, 0.6537, 0.6983], ["Al", 0.5658, 0.4462, 0.8732], ["O", 0.8654, 0.3253, 0.8502], ["O", 0.7581, 0.5702, 0.747], ["Al", 0.4597, 0.3467, 0.6702], ["O", 0.8808, 0.8561, 0.9128], ["O", 0.6672, 0.6515, 0.6981], ["O", 0.137, 0.1228, 0.7169], ["O", 0.8432, 0.9541, 0.691], ["O", 0.0397, 0.851, 0.6968], ["Sm", 0.5104, 0.1103, 0.694], ["Al", 0.6745, 0.9955, 0.6603], ["O", 0.4443, 0.7795, 0.9125], ["O", 0.7157, 0.353, 0.6493], ["Al", 0.7042, 0.1448, 0.7627]]}, "structure_after_r2scan": {"lattice_angstrom": [[9.567, 5.524, 0.0], [-9.567, 5.524, 0.0], [0.0, 0.0, 46.096]], "sites_fractional": [["Ga", 0.9983, 0.5007, 0.6074], ["Ga", 0.1689, 0.8334, 0.606], ["Ga", 0.0065, 0.0074, 0.6079], ["Ga", 0.1654, 0.3371, 0.6086], ["Ga", 0.3339, 0.6666, 0.6075], ["Ga", 0.3395, 0.1699, 0.6121], ["Ga", 0.4956, 0.4974, 0.6086], ["Ga", 0.6655, 0.8314, 0.6073], ["Ga", 0.5003, 0.0035, 0.6085], ["Ga", 0.6718, 0.3354, 0.6103], ["Ga", 0.8343, 0.6741, 0.6091], ["Ga", 0.8307, 0.1628, 0.6081], ["N", 0.1671, 0.6662, 0.5937], ["N", 0.3338, 0.0031, 0.5953], ["N", 0.1746, 0.1739, 0.5955], ["N", 0.333, 0.5009, 0.594], ["N", 0.4996, 0.8342, 0.5945], ["N", 0.5042, 0.335, 0.5958], ["N", 0.664, 0.664, 0.5953], ["N", 0.8352, 0.9972, 0.5941], ["N", 0.6679, 0.1687, 0.5943], ["N", 0.8346, 0.5074, 0.5951], ["N", 0.0026, 0.837, 0.5944], ["N", 0.9962, 0.3323, 0.5947], ["Ga", 0.1668, 0.6663, 0.5517], ["Ga", 0.3341, 0.0017, 0.5526], ["Ga", 0.1689, 0.1682, 0.553], ["Ga", 0.3333, 0.4999, 0.5521], ["Ga", 0.4998, 0.8337, 0.5523], ["Ga", 0.5006, 0.3331, 0.5533], ["Ga", 0.6661, 0.6658, 0.5525], ["Ga", 0.8339, 0.9998, 0.5521], ["Ga", 0.667, 0.1674, 0.5525], ["Ga", 0.8328, 0.5008, 0.5527], ["Ga", 0.9998, 0.8337, 0.5521], ["Ga", 0.9994, 0.3328, 0.5524], ["N", 0.0, 0.5, 0.5384], ["N", 0.1667, 0.8333, 0.5384], ["N", 0.0, 0.0, 0.5384], ["N", 0.1667, 0.3333, 0.5384], ["N", 0.3333, 0.6667, 0.5384], ["N", 0.3333, 0.1667, 0.5384], ["N", 0.5, 0.5, 0.5384], ["N", 0.6667, 0.8333, 0.5384], ["N", 0.5, 0.0, 0.5384], ["N", 0.6667, 0.3333, 0.5384], ["N", 0.8333, 0.6667, 0.5384], ["N", 0.8333, 0.1667, 0.5384], ["Ga", 0.0, 0.5, 0.496], ["Ga", 0.1667, 0.8333, 0.496], ["Ga", 0.0, 0.0, 0.496], ["Ga", 0.1667, 0.3333, 0.496], ["Ga", 0.3333, 0.6667, 0.496], ["Ga", 0.3333, 0.1667, 0.496], ["Ga", 0.5, 0.5, 0.496], ["Ga", 0.6667, 0.8333, 0.496], ["Ga", 0.5, 0.0, 0.496], ["Ga", 0.6667, 0.3333, 0.496], ["Ga", 0.8333, 0.6667, 0.496], ["Ga", 0.8333, 0.1667, 0.496], ["N", 0.1667, 0.6667, 0.4821], ["N", 0.3333, 1.0, 0.4821], ["N", 0.1667, 0.1667, 0.4821], ["N", 0.3333, 0.5, 0.4821], ["N", 0.5, 0.8333, 0.4821], ["N", 0.5, 0.3333, 0.4821], ["N", 0.6667, 0.6667, 0.4821], ["N", 0.8333, 1.0, 0.4821], ["N", 0.6667, 0.1667, 0.4821], ["N", 0.8333, 0.5, 0.4821], ["N", 0.0, 0.8333, 0.4821], ["N", 1.0, 0.3333, 0.4821], ["Ga", 0.1667, 0.6667, 0.4396], ["Ga", 0.3333, 1.0, 0.4396], ["Ga", 0.1667, 0.1667, 0.4396], ["Ga", 0.3333, 0.5, 0.4396], ["Ga", 0.5, 0.8333, 0.4396], ["Ga", 0.5, 0.3333, 0.4396], ["Ga", 0.6667, 0.6667, 0.4396], ["Ga", 0.8333, 1.0, 0.4396], ["Ga", 0.6667, 0.1667, 0.4396], ["Ga", 0.8333, 0.5, 0.4396], ["Ga", 0.0, 0.8333, 0.4396], ["Ga", 1.0, 0.3333, 0.4396], ["N", 0.0, 0.5, 0.4258], ["N", 0.1667, 0.8333, 0.4258], ["N", 0.0, 0.0, 0.4258], ["N", 0.1667, 0.3333, 0.4258], ["N", 0.3333, 0.6667, 0.4258], ["N", 0.3333, 0.1667, 0.4258], ["N", 0.5, 0.5, 0.4258], ["N", 0.6667, 0.8333, 0.4258], ["N", 0.5, 0.0, 0.4258], ["N", 0.6667, 0.3333, 0.4258], ["N", 0.8333, 0.6667, 0.4258], ["N", 0.8333, 0.1667, 0.4258], ["Ga", 0.0, 0.5, 0.3833], ["Ga", 0.1667, 0.8333, 0.3833], ["Ga", 0.0, 0.0, 0.3833], ["Ga", 0.1667, 0.3333, 0.3833], ["Ga", 0.3333, 0.6667, 0.3833], ["Ga", 0.3333, 0.1667, 0.3833], ["Ga", 0.5, 0.5, 0.3833], ["Ga", 0.6667, 0.8333, 0.3833], ["Ga", 0.5, 0.0, 0.3833], ["Ga", 0.6667, 0.3333, 0.3833], ["Ga", 0.8333, 0.6667, 0.3833], ["Ga", 0.8333, 0.1667, 0.3833], ["N", 0.1667, 0.6667, 0.3694], ["N", 0.3333, 1.0, 0.3694], ["N", 0.1667, 0.1667, 0.3694], ["N", 0.3333, 0.5, 0.3694], ["N", 0.5, 0.8333, 0.3694], ["N", 0.5, 0.3333, 0.3694], ["N", 0.6667, 0.6667, 0.3694], ["N", 0.8333, 1.0, 0.3694], ["N", 0.6667, 0.1667, 0.3694], ["N", 0.8333, 0.5, 0.3694], ["N", 0.0, 0.8333, 0.3694], ["N", 1.0, 0.3333, 0.3694], ["H", 0.3333, 1.0, 0.3473], ["H", 0.1667, 0.1667, 0.3473], ["H", 0.3333, 0.5, 0.3473], ["H", 0.5, 0.8333, 0.3473], ["H", 0.6667, 0.6667, 0.3473], ["H", 0.6667, 0.1667, 0.3473], ["H", 0.8333, 0.5, 0.3473], ["H", 0.0, 0.8333, 0.3473], ["H", 1.0, 0.3333, 0.3473], ["Ga", 0.0007, 0.4988, 0.0013], ["Ga", 0.1696, 0.8334, 0.9985], ["Ga", 0.9946, 0.995, 0.9997], ["Ga", 0.1651, 0.3322, 0.0012], ["Ga", 0.3315, 0.6651, 0.0013], ["Ga", 0.3332, 0.1683, 0.9981], ["Ga", 0.4962, 0.4974, 0.999], ["Ga", 0.6606, 0.8264, 0.9985], ["Ga", 0.4979, 0.9977, 0.001], ["Ga", 0.6681, 0.3345, 0.0], ["Ga", 0.8343, 0.663, 0.0027], ["Ga", 0.8323, 0.1641, 0.0007], ["N", 0.1653, 0.6661, 0.014], ["N", 0.3318, 0.0022, 0.0139], ["N", 0.1626, 0.1627, 0.013], ["N", 0.3311, 0.4985, 0.0147], ["N", 0.5009, 0.8314, 0.0143], ["N", 0.5006, 0.3337, 0.0133], ["N", 0.6652, 0.6633, 0.0135], ["N", 0.8272, 0.9935, 0.0134], ["N", 0.6664, 0.1666, 0.0136], ["N", 0.8346, 0.498, 0.0149], ["N", 0.0021, 0.8318, 0.0138], ["N", 0.9992, 0.3323, 0.0148], ["Ga", 0.1666, 0.6672, 0.0563], ["Ga", 0.3327, 0.0007, 0.0559], ["Ga", 0.1664, 0.1659, 0.0558], ["Ga", 0.3332, 0.4999, 0.0565], ["Ga", 0.5009, 0.8334, 0.0564], ["Ga", 0.4998, 0.3333, 0.0557], ["Ga", 0.6657, 0.6663, 0.0561], ["Ga", 0.8321, 0.9986, 0.0559], ["Ga", 0.6666, 0.1668, 0.0561], ["Ga", 0.8334, 0.4993, 0.0569], ["Ga", 0.0014, 0.8338, 0.0561], ["Ga", 0.0002, 0.3334, 0.0567], ["N", 0.0, 0.5, 0.0702], ["N", 0.1667, 0.8333, 0.0702], ["N", 0.0, 0.0, 0.0702], ["N", 0.1667, 0.3333, 0.0702], ["N", 0.3333, 0.6667, 0.0702], ["N", 0.3333, 0.1667, 0.0702], ["N", 0.5, 0.5, 0.0702], ["N", 0.6667, 0.8333, 0.0702], ["N", 0.5, 0.0, 0.0702], ["N", 0.6667, 0.3333, 0.0702], ["N", 0.8333, 0.6667, 0.0702], ["N", 0.8333, 0.1667, 0.0702], ["Ga", 0.0, 0.5, 0.1127], ["Ga", 0.1667, 0.8333, 0.1127], ["Ga", 0.0, 0.0, 0.1127], ["Ga", 0.1667, 0.3333, 0.1127], ["Ga", 0.3333, 0.6667, 0.1127], ["Ga", 0.3333, 0.1667, 0.1127], ["Ga", 0.5, 0.5, 0.1127], ["Ga", 0.6667, 0.8333, 0.1127], ["Ga", 0.5, 0.0, 0.1127], ["Ga", 0.6667, 0.3333, 0.1127], ["Ga", 0.8333, 0.6667, 0.1127], ["Ga", 0.8333, 0.1667, 0.1127], ["N", 0.1667, 0.6667, 0.1266], ["N", 0.3333, 1.0, 0.1266], ["N", 0.1667, 0.1667, 0.1266], ["N", 0.3333, 0.5, 0.1266], ["N", 0.5, 0.8333, 0.1266], ["N", 0.5, 0.3333, 0.1266], ["N", 0.6667, 0.6667, 0.1266], ["N", 0.8333, 1.0, 0.1266], ["N", 0.6667, 0.1667, 0.1266], ["N", 0.8333, 0.5, 0.1266], ["N", 0.0, 0.8333, 0.1266], ["N", 1.0, 0.3333, 0.1266], ["Ga", 0.1667, 0.6667, 0.169], ["Ga", 0.3333, 1.0, 0.169], ["Ga", 0.1667, 0.1667, 0.169], ["Ga", 0.3333, 0.5, 0.169], ["Ga", 0.5, 0.8333, 0.169], ["Ga", 0.5, 0.3333, 0.169], ["Ga", 0.6667, 0.6667, 0.169], ["Ga", 0.8333, 1.0, 0.169], ["Ga", 0.6667, 0.1667, 0.169], ["Ga", 0.8333, 0.5, 0.169], ["Ga", 0.0, 0.8333, 0.169], ["Ga", 1.0, 0.3333, 0.169], ["N", 0.0, 0.5, 0.1829], ["N", 0.1667, 0.8333, 0.1829], ["N", 0.0, 0.0, 0.1829], ["N", 0.1667, 0.3333, 0.1829], ["N", 0.3333, 0.6667, 0.1829], ["N", 0.3333, 0.1667, 0.1829], ["N", 0.5, 0.5, 0.1829], ["N", 0.6667, 0.8333, 0.1829], ["N", 0.5, 0.0, 0.1829], ["N", 0.6667, 0.3333, 0.1829], ["N", 0.8333, 0.6667, 0.1829], ["N", 0.8333, 0.1667, 0.1829], ["Ga", 0.0, 0.5, 0.2254], ["Ga", 0.1667, 0.8333, 0.2254], ["Ga", 0.0, 0.0, 0.2254], ["Ga", 0.1667, 0.3333, 0.2254], ["Ga", 0.3333, 0.6667, 0.2254], ["Ga", 0.3333, 0.1667, 0.2254], ["Ga", 0.5, 0.5, 0.2254], ["Ga", 0.6667, 0.8333, 0.2254], ["Ga", 0.5, 0.0, 0.2254], ["Ga", 0.6667, 0.3333, 0.2254], ["Ga", 0.8333, 0.6667, 0.2254], ["Ga", 0.8333, 0.1667, 0.2254], ["N", 0.1667, 0.6667, 0.2393], ["N", 0.3333, 1.0, 0.2393], ["N", 0.1667, 0.1667, 0.2393], ["N", 0.3333, 0.5, 0.2393], ["N", 0.5, 0.8333, 0.2393], ["N", 0.5, 0.3333, 0.2393], ["N", 0.6667, 0.6667, 0.2393], ["N", 0.8333, 1.0, 0.2393], ["N", 0.6667, 0.1667, 0.2393], ["N", 0.8333, 0.5, 0.2393], ["N", 0.0, 0.8333, 0.2393], ["N", 1.0, 0.3333, 0.2393], ["H", 0.3333, 1.0, 0.2614], ["H", 0.1667, 0.1667, 0.2614], ["H", 0.3333, 0.5, 0.2614], ["H", 0.5, 0.8333, 0.2614], ["H", 0.6667, 0.6667, 0.2614], ["H", 0.6667, 0.1667, 0.2614], ["H", 0.8333, 0.5, 0.2614], ["H", 0.0, 0.8333, 0.2614], ["H", 1.0, 0.3333, 0.2614], ["Al", 0.0042, 0.684, 0.7126], ["Al", 0.2183, 0.0383, 0.8008], ["Al", 0.8818, 0.947, 0.8261], ["O", 0.3377, 0.4881, 0.917], ["O", 0.2874, 0.9611, 0.7126], ["O", 0.8824, 0.3073, 0.6924], ["O", 0.628, 0.8484, 0.7463], ["O", 0.8648, 0.52, 0.7945], ["O", 0.3483, 0.389, 0.7514], ["O", 0.6556, 0.7862, 0.9567], ["O", 0.8783, 0.0977, 0.8347], ["O", 0.4566, 0.4813, 0.6487], ["O", 0.327, 0.2345, 0.8074], ["Al", 0.3024, 0.3361, 0.9405], ["Al", 0.9115, 0.3161, 0.73], ["Al", 0.3138, 0.2214, 0.8833], ["Al", 0.8136, 0.7867, 0.9473], ["O", 0.3735, 0.3734, 0.8616], ["O", 0.5243, 0.0629, 0.7448], ["O", 0.263, 0.0589, 0.8688], ["Al", 0.7567, 0.7763, 0.8797], ["O", 0.6149, 0.9891, 0.6961], ["Al", 0.4102, 0.4168, 0.788], ["Sm", 0.3107, 0.5372, 0.8731], ["Al", 0.4467, 0.6393, 0.9395], ["O", 0.2045, 0.1956, 0.9133], ["O", 0.4893, 0.9708, 0.8623], ["O", 0.5165, 0.0013, 0.6476], ["Al", 0.4192, 0.9187, 0.8279], ["O", 0.4399, 0.8094, 0.8018], ["O", 0.0043, 0.521, 0.6478], ["O", 0.3354, 0.1957, 0.9585], ["O", 0.8574, 0.5257, 0.9083], ["O", 0.5591, 0.3892, 0.7871], ["Al", 0.6941, 0.5136, 0.709], ["Al", 0.0306, 0.8621, 0.6598], ["Al", 0.3299, 0.6246, 0.7901], ["O", 0.1556, 0.3516, 0.6482], ["O", 0.6136, 0.6089, 0.8821], ["O", 0.8527, 0.7392, 0.6485], ["O", 0.694, 0.8941, 0.8836], ["Al", 0.3083, 0.4879, 0.6666], ["O", 0.981, 0.478, 0.9601], ["O", 0.9581, 0.9498, 0.9604], ["O", 0.0193, 0.4941, 0.7454], ["O", 0.8193, 0.1192, 0.6469], ["Al", 0.7469, 0.7798, 0.6726], ["O", 0.1917, 0.8356, 0.9588], ["O", 0.6506, 0.8259, 0.6479], ["O", 0.8199, 0.1318, 0.7395], ["O", 0.1499, 0.8088, 0.647], ["Al", 0.6197, 0.8433, 0.7853], ["Al", 0.2247, 0.2887, 0.7254], ["O", 0.8611, 0.8188, 0.8496], ["O", 0.485, 0.9885, 0.962], ["O", 0.6223, 0.3888, 0.8436], ["O", 0.0435, 0.0179, 0.6476], ["O", 0.15, 0.5986, 0.8025], ["O", 0.1561, 0.3373, 0.9606], ["O", 0.5566, 0.3487, 0.6983], ["O", 0.0507, 0.0202, 0.8093], ["O", 0.9476, 0.5976, 0.8466], ["Al", 0.1087, 0.6996, 0.8268], ["O", 0.8554, 0.5428, 0.6957], ["O", 0.0472, 0.777, 0.7452], ["O", 0.2606, 0.7953, 0.8472], ["O", 0.5053, 0.6349, 0.7821], ["O", 0.7741, 0.848, 0.7966], ["Sm", 0.5404, 0.1763, 0.9307], ["Al", 0.9983, 0.6219, 0.8853], ["Al", 0.7147, 0.4258, 0.7697], ["Sm", 0.4951, 0.6202, 0.7326], ["O", 0.3007, 0.6517, 0.7525], ["O", 0.4565, 0.4964, 0.9603], ["Al", 0.9885, 0.3589, 0.8761], ["Sm", 0.0068, 0.1724, 0.6789], ["Sm", 0.1138, 0.2519, 0.8188], ["O", 0.6546, 0.0756, 0.9123], ["O", 0.9506, 0.3064, 0.7953], ["O", 0.8366, 0.6511, 0.9614], ["Al", 0.5575, 0.9239, 0.8918], ["O", 0.1192, 0.3347, 0.8613], ["O", 0.3035, 0.34, 0.6905], ["O", 0.1067, 0.7982, 0.8923], ["O", 0.2943, 0.4649, 0.8068], ["O", 0.2982, 0.6379, 0.6474], ["O", 0.3242, 0.5751, 0.7001], ["Al", 0.7266, 0.9736, 0.7205], ["O", 0.9593, 0.2837, 0.9109], ["O", 0.6927, 0.3571, 0.96], ["Al", 0.999, 0.4746, 0.7835], ["Sm", 0.9141, 0.7599, 0.7835], ["O", 0.1263, 0.8342, 0.8039], ["Al", 0.1823, 0.5462, 0.7239], ["Al", 0.7954, 0.4276, 0.8333], ["O", 0.6836, 0.2616, 0.8079], ["Al", 0.8547, 0.4174, 0.6702], ["O", 0.3837, 0.185, 0.6512], ["Al", 0.3511, 0.8417, 0.9425], ["Al", 0.28, 0.9131, 0.8773], ["Al", 0.1388, 0.967, 0.7263], ["Al", 0.7998, 0.1866, 0.8183], ["O", 0.0992, 0.3476, 0.7224], ["O", 0.217, 0.026, 0.7624], ["O", 0.7593, 0.3157, 0.7506], ["O", 0.4886, 0.3, 0.8991], ["O", 0.8653, 0.1791, 0.9618], ["Al", 0.5095, 0.2503, 0.8139], ["O", 0.6812, 0.0373, 0.7933], ["O", 0.3505, 0.9579, 0.9136], ["Sm", 0.1327, 0.9617, 0.9261], ["O", 0.0997, 0.5393, 0.8831], ["Sm", 0.3204, 0.8922, 0.7579], ["Sm", 0.8362, 0.0505, 0.92], ["Al", 0.1638, 0.6638, 0.6614], ["Al", 0.0035, 0.337, 0.947], ["Al", 0.8422, 0.5045, 0.9451], ["O", 0.3449, 0.6894, 0.9618], ["O", 0.3974, 0.0506, 0.8099], ["O", 0.135, 0.6491, 0.6992], ["Al", 0.551, 0.4373, 0.8729], ["O", 0.8512, 0.3172, 0.8503], ["O", 0.7306, 0.56, 0.7461], ["Al", 0.4387, 0.3382, 0.6709], ["O", 0.8666, 0.8379, 0.9118], ["O", 0.6531, 0.6396, 0.6961], ["O", 0.1147, 0.11, 0.7181], ["O", 0.8192, 0.9367, 0.6937], ["O", 0.0194, 0.8393, 0.6967], ["Sm", 0.4904, 0.1014, 0.6934], ["Al", 0.6569, 0.9838, 0.6602], ["O", 0.4394, 0.773, 0.9134], ["O", 0.7061, 0.3468, 0.6489], ["Al", 0.6832, 0.1368, 0.7625]]}, "definitions": "The barrier for holes is the channel's valence edge less the insulator's, and that for electrons is the insulator's conduction edge less the channel's. By our own rule, the glass's valence edge passes over one filled level for every 20 anions, which in oxides usually puts it 0.2 to 0.7 eV under the highest, and with nitrogen can put it further. Its conduction edge passes over up to as many empty levels that are spread over fewer than ten atoms.", "run_times": ["r²SCAN and HSE06 on the channel's crystal in our DFT code (4 atoms): 11 s on 16 vCPUs (Intel Xeon).", "melt, quench and vibrations of the glass with PET-MAD, 6 runs (115 atoms): 1,378 to 2,561 s each on 4 vCPUs (AMD EPYC).", "r²SCAN relaxation of the glass in our DFT code, 6 runs (115 atoms): 91 to 213 s each on 16 vCPUs (AMD EPYC, Intel Xeon).", "levels of the glass in our DFT code, once with HSE06 and twice with dielectric-dependent PBE0, 6 runs (115 atoms): 148 to 347 s each on 16 vCPUs (AMD EPYC, Intel Xeon).", "melt and quench of the insulator on the channel with PET-MAD, 10 runs (302 atoms): 1,147 to 1,619 s each on 16 vCPUs (AMD EPYC, Intel Xeon).", "r²SCAN relaxation of the stack in our DFT code, 10 runs (392 atoms): 365 to 788 s each on 16 vCPUs (AMD EPYC, Intel Xeon)."]}